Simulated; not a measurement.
{"formula": "Au2SiSb", "space_group": "R-3m", "property": "optical response and colour of a metal", "method": {"name": "r²SCAN", "program": "dft", "known_error": "In our tests on 21 metals, its reflectance near 633 nm missed the measured one by 4 percentage points in the median, but by 19 to 28 in copper, TiN and AuAl₂, and in an earlier test by 38 in VN."}, "notes": ["The spectrum is that of independent particles, without local fields or spin–orbit coupling. The free electrons' damping isn't calculated, but taken as 0.1 eV. The transitions between bands are smeared by 0.1 eV, and their lifetimes, which would smooth peaks and dips, are left out.", "A reflectance is a flat surface's at normal incidence, and the colour is that of its mirror reflection in daylight. They and ε are means over polarisations. The film is free-standing and has that mean ε, and the sunlight is AM1.5G. The sphere is far smaller than the wavelength, and a value for a range is a mean over photon energy.", "r²SCAN puts the filled d bands of Au too high, so any transitions from them begin too low, in a true metal by some tenths of an eV.", "The lowest plasmon is taken as the first energy at which ε₁ rises through zero with an ε₂ under 2, or under 5 if that zero is sharp. The strongest peak of energy loss can lie far higher. Over 8 eV ε₁ often grazes zero, so the plasmon can be many eV wide, and another zero could have counted. Its energy hasn't been tested against measurement."], "values": {"unscreened_plasma_energy_of_free_electrons_eV": 8.52, "least_unscreened_plasma_energy_over_polarisations_eV": 7.82, "polarisation_of_plasmon_and_onset": "across c", "lowest_plasmon_eV": 10.61, "interband_onset_eV": null, "reflectance_percent": {"450 nm": 79, "550 nm": 80, "633 nm": 81, "650 nm": 81}, "permittivity_at_633_nm": {"ε1": -30, "ε2": 26}, "interband_ε2": {"0.5 eV": 63, "0.75 eV": 63, "1 eV": 68, "1.25 eV": 54, "1.5 eV": 37, "2 eV": 24, "3 eV": 9.1, "5 eV": 3.2}, "plasmonic_quality_−ε1/ε2_at_633_nm": 1.2, "colour_CIELAB": {"L*": 92, "a*": 0, "b*": 0, "C*": 0}, "sunlight_absorbed_by_an_opaque_piece_percent": 18, "daylight_through_a_10_nm_film_percent": 14, "width_of_hyperbolic_range_eV": 0.0, "absorption_of_a_small_sphere_in_water_um2_per_um3": {"400 to 700 nm": 7.2, "700 to 1350 nm": 1.7}, "mean_interband_ε2_from_800_to_2500_nm": 57}, "structure": {"cell": {"a": 3.888, "c": 18.476}, "sites": [["Au", "6c", 0, 0, 0.2646], ["Si", "3a", 0, 0, 0], ["Sb", "3b", 0, 0, 0.5]], "relaxed_in": "r²SCAN", "starting_structure": "a calculated one from the Alexandria database"}, "ground_state": {"method": "r²SCAN", "program": "dft", "energy_above_hull_meV_per_atom": 119, "magnetic_order": "none"}, "notes_on_the_results": {"notes": ["The free electrons' plasma energy is 8.52 eV (8.8 across c and 7.8 along c). The plasmon is given for light polarised across c, where the crystal conducts best. With the transitions between bands, the lowest plasmon lies at 10.61 eV, where that polarisation's ε₁ rises through zero and ε₂, with the free electrons' part, is 1.6.", "Up to 8 eV, the mean ε₂ of the transitions between bands has a local peak of 72 at 0.9 eV. For light polarised across c, the ε₂ of the transitions between bands is already over 1 at 0.3 eV, the lowest energy that is looked at, so no onset is given. A clear window, in which it stays under 1 just above the plasmon, is looked for only where the plasmon lies under 5 eV.", "At 633 nm, depending on the polarisation, it reflects 80% across c and 83% along c, a contrast of 3 points.", "The absorption of a small sphere of it in water has no strong, clear peak between 0.5 and 5 eV, but rises to 167 μm² per μm³ by 5 eV. The sphere's plasmon needs ε₁ near −3.5 and a small ε₂."]}, "run_times": {"this_property": ["r²SCAN single point with independent-particle optics (4 atoms, 864 k-points, 54 bands, k·p interpolation between the k-points): 42 s on 4 vCPUs (Intel Xeon)."]}}